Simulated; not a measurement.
{"formula": "Y2Pt4CuAl3", "space_group": "P-4m2", "property": "electric field gradients and quadrupole couplings", "method": {"name": "r²SCAN", "program": "dft", "known_error": "These runs use's own PAW data, which differ from the ground state's."}, "notes": ["The gradients are for atoms at rest. Vzz is the tensor's principal value of largest size. A coupling is the size of eQVzz/h, for the isotope's tabulated quadrupole moment Q (Stone, IAEA, INDC(NDS)-0833, 2021). A site's number counts its element's sites in the structure's order.", "Spin–orbit coupling is left out, which can move the gradients at and beside Pt. In our tests it moved some heavy elements' by next to nothing, and Bi's in Bi₂Se₃ by over half.", "At Y, Cu, Al1 and Al2, a coarser mesh of k-points may change the gradient by up to a quarter, or by 0.04 × 10²¹ V/m² where it is small."], "caution": "Some of these results are doubtful; see the notes after them.", "structure": {"cell": {"a": 4.072, "c": 10.805}, "sites": [["Y", "2g", 0, 0.5, 0.2571], ["Pt", "1a", 0, 0, 0], ["Pt", "1b", 0.5, 0.5, 0], ["Pt", "2g", 0, 0.5, 0.6426], ["Cu", "1c", 0.5, 0.5, 0.5], ["Al", "1d", 0, 0, 0.5], ["Al", "2g", 0, 0.5, 0.8687]], "relaxed_in": "r²SCAN", "starting_structure": "a calculated one from the Alexandria database"}, "values": {"sites": {"Y": {"Vzz_1e21_V_per_m2": 4.76, "asymmetry": 0.23}, "Pt1": {"Vzz_1e21_V_per_m2": 1.87, "asymmetry": 0.0, "Vzz_axis": "along c"}, "Pt2": {"Vzz_1e21_V_per_m2": 1.27, "asymmetry": 0.0, "Vzz_axis": "along c"}, "Pt3": {"Vzz_1e21_V_per_m2": 10.2, "asymmetry": 1.0}, "Cu": {"Vzz_1e21_V_per_m2": -1.28, "asymmetry": 0.0, "isotope": "63Cu", "quadrupole_coupling_size_MHz": 6.78, "highest_NQR_line_MHz": 3.39}, "Al1": {"Vzz_1e21_V_per_m2": -1.35, "asymmetry": 0.0, "isotope": "27Al", "quadrupole_coupling_size_MHz": 4.79, "highest_NQR_line_MHz": 1.44}, "Al2": {"Vzz_1e21_V_per_m2": -1.81, "asymmetry": 0.0, "isotope": "27Al", "quadrupole_coupling_size_MHz": 6.42, "highest_NQR_line_MHz": 1.93}}}, "ground_state": {"method": "r²SCAN", "program": "dft", "energy_above_hull_meV_per_atom": 53, "magnetic_order": "none"}, "notes_on_the_results": {"notes": ["At Pt1, a coarser mesh of k-points changes the gradient by 22%.", "At Pt2, a coarser mesh of k-points changes the gradient by 24%.", "By Löwdin's projections in the DFT code, Pt1's d orbitals hold 9.01 electrons, and dxy + dx²−y² − (dxz + dyz)/2 − dz² is −0.07, with z along the axis of Vzz; Pt2's d orbitals hold 9.01 electrons, and dxy + dx²−y² − (dxz + dyz)/2 − dz² is −0.07, with z along the axis of Vzz; Pt3's d orbitals hold 9.10 electrons, and dxy + dx²−y² − (dxz + dyz)/2 − dz² is −0.05, with z along the axis of Vzz. These counts move charge from anions to cations, so they compare only between sites with like neighbours, and to about 0.03 electron. A positive imbalance makes Vzz more positive, but uneven p orbitals, which aren't counted, often outweigh it.", "The gradient at Pt1, Pt2 and Pt3 is what is left of large parts that cancel.", "We haven't compared a gradient at Pt1, Pt2 and Pt3 with measurement, so the known error doesn't cover it.", "Where the asymmetry is near 1, Vzz's sign and axis say little."]}, "run_times": {"this_property": ["r²SCAN single point with electric field gradients (10 atoms, 2,250 k-points): 2.9 min on 4 vCPUs (Intel Xeon).", "r²SCAN single point with electric field gradients on a coarser k-mesh as a check (10 atoms, 968 k-points): 36 s on 4 vCPUs (Intel Xeon).", "r²SCAN single point (10 atoms, 486 k-points): 46 s on 4 vCPUs (AMD EPYC).", "Together these used 17 vCPU-minutes."]}}